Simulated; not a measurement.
{"formula": "CoSnF4", "space_group": "P-1", "property": "electronic permittivity and Born charges", "method": {"name": "HSE06 perturbation theory, with the ions held, on the structure from r²SCAN+U (U = 2.3 eV on Co), in its magnetic order", "program": "dft", "known_error": "In our tests of HSE06 on 15 magnetic insulators, beside four in which it gave no value or didn't finish, the electronic permittivity was typically 6% from the measured one, and no crystal's mean error was much over 10%, except in two compounds of Eu, whose values were 20 and 51% too high."}, "notes": ["The indices and the reflectance, at normal incidence, hold well below the gap and above the vibrations, and the polarisability is by Clausius and Mossotti's relation. A single permittivity is a mean over directions, and the single index and the reflectance follow from the mean electronic permittivity. The principal indices are listed lowest first, and the birefringence is their spread.", "Tensors have x along a and y in the plane of a and b, and a Born tensor is that of the atom at its site's listed position, with a row for each direction of the field. An element's sites are numbered in the structure's order.", "The structure's stability wasn't tested in HSE06.", "The values leave out spin–orbit coupling.", "The remaining notes are on the crystal's structure and ground state.", "In our tests on five chlorides and bromides, the gap in r²SCAN with a U was up to 1.5 eV too narrow. We have tested no fluoride, whose gap may be several eV too narrow.", "r²SCAN+U can choose the wrong magnetic order, or give one to a crystal that really has none."], "structure": {"cell": {"a": 5.039, "b": 5.478, "c": 6.694, "alpha": 72.63, "beta": 70.98, "gamma": 90.05}, "sites": [["Co", "1a", 0, 0, 0], ["Co", "1e", 0.5, 0.5, 0], ["Sn", "2i", 0.2304, 0.7338, 0.5675], ["F", "2i", 0.0199, 0.976, 0.3088], ["F", "2i", 0.1814, 0.4549, 0.3034], ["F", "2i", 0.2385, 0.3499, 0.8739], ["F", "2i", 0.3431, 0.8256, 0.8752]], "relaxed_in": "r²SCAN+U (U = 2.3 eV on Co)", "starting_structure": "a calculated one from the Alexandria database"}, "values": {"electronic_permittivity": 3.05, "refractive_index": 1.75, "principal_refractive_indices": [1.699, 1.748, 1.79], "birefringence": 0.091, "reflectance_below_the_gap": 0.074, "electronic_polarisability_Å3_per_formula_unit": 8.03, "electronic_permittivity_tensor": [[3.04, 0.02, 0.04], [0.02, 3.2, -0.03], [0.04, -0.03, 2.9]], "born_charges_e": [{"site": "Co1", "mean": 2.4, "tensor": [[2.0, 0.17, -0.16], [0.11, 2.62, 0.22], [-0.26, 0.11, 2.59]]}, {"site": "Co2", "mean": 2.35, "tensor": [[2.54, -0.27, 0.03], [-0.12, 1.94, -0.11], [0.21, -0.06, 2.56]]}, {"site": "Sn", "mean": 3.12, "tensor": [[3.35, -0.13, 0.29], [-0.09, 3.09, -0.11], [0.33, -0.05, 2.92]]}, {"site": "F1", "mean": -1.45, "tensor": [[-1.44, 0.6, -0.38], [0.73, -1.51, -0.22], [-0.41, -0.15, -1.4]]}, {"site": "F2", "mean": -1.42, "tensor": [[-1.88, -0.42, 0.51], [-0.65, -1.12, -0.05], [0.46, -0.12, -1.26]]}, {"site": "F3", "mean": -1.33, "tensor": [[-1.09, -0.21, -0.14], [-0.22, -1.46, 0.52], [-0.14, 0.43, -1.44]]}, {"site": "F4", "mean": -1.3, "tensor": [[-1.2, 0.22, -0.21], [0.23, -1.29, -0.2], [-0.23, -0.13, -1.4]]}]}, "ground_state": {"method": "r²SCAN+U", "program": "dft", "energy_above_hull_meV_per_atom": 24, "magnetic_order": "antiferromagnetic"}, "run_times": {"this_property": ["HSE06 single point (24 atoms, 9 k-points, spin-polarised): 11 min on 16 vCPUs (Intel Xeon).", "HSE06 DFPT permittivity and Born charges with their ground state (24 atoms, 9 k-points, further k-points of its own for the field's response, spin-polarised): 6.7 min on 16 vCPUs (Intel Xeon).", "Together these used 4.6 vCPU-hours."]}}